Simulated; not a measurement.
{"formula": "K3YSb2O6", "space_group": "P-3m1", "property": "band gap", "method": {"name": "HSE06, without phonons or spin–orbit coupling, but for the values that name the coupling", "program": "dft", "known_error": "In our tests on 31 oxides and halides of Zn, Cd, Ga, In, Ge, Sn or Sb, HSE06's gap was nearly always narrower than the measured one, by 0.55 eV on average."}, "notes": ["The change that spin–orbit coupling makes to the gap is from HSE06 made self-consistent with it."], "structure": {"cell": {"a": 6.045, "c": 7.094}, "sites": [["K", "1a", 0, 0, 0], ["K", "2d", "1/3", "2/3", 0.3549], ["Y", "1b", 0, 0, 0.5], ["Sb", "2d", "1/3", "2/3", 0.8236], ["O", "6i", 0.1726, 0.8274, 0.6902]], "relaxed_in": "r²SCAN", "starting_structure": "a calculated one from the Alexandria database"}, "values": {"band_gap_eV": 3.86, "gap_type": "indirect", "valence_top_at": "Γ", "conduction_bottom_at": "K", "least_direct_gap_eV": 4.32, "least_direct_gap_at": "Γ", "band_gap_with_spin_orbit_eV": 3.86, "least_direct_gap_with_spin_orbit_eV": 4.25}, "ground_state": {"method": "r²SCAN", "program": "dft", "energy_above_hull_meV_per_atom": 0, "band_gap_eV": 3.22, "band_gap_with_spin_orbit_eV": 3.22, "magnetic_order": "none"}, "run_times": {"this_property": ["HSE06 single point with band energies (12 atoms, 3×3×3 k-mesh, bands at 4 k-points): 18 s on 16 vCPUs (AMD EPYC).", "HSE06 single point (12 atoms, 18 k-points): 11 s on 16 vCPUs (AMD EPYC).", "HSE06+SOC single point (12 atoms, 18 k-points): 37 s on 16 vCPUs (Intel Xeon 6975P-C).", "Together these used 18 vCPU-minutes."]}}